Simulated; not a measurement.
{"formula": "La3NpO6Cl3", "space_group": "P6_3/m", "property": "band gap", "method": {"name": "HSE06, without phonons or spin–orbit coupling", "program": "dft", "known_error": "We have no test on such magnets, and in our tests on four magnetic dioxides of actinides HSE06 missed the measured gap by 0.3 eV on average."}, "notes": ["Spin–orbit coupling, which is left out, splits a partly filled f shell, and may change this gap markedly.", "The remaining notes are on the crystal's structure and ground state.", "A partly filled 5f shell has several states in r²SCAN, and a calculation can end in one that is up to 0.1 eV per atom above the lowest, with another gap and another ranking of the magnetic orders.", "The ground state's moments on neptunium are the spins alone, without the orbital moments that spin–orbit coupling brings. The real moments on neptunium, and their order, may be quite different, or they may vanish.", "r²SCAN puts the filled 5f levels of neptunium too high and the empty ones too low, so the real gap may be much wider than r²SCAN's, as it was by 1.5 to 2 eV in our tests of three dioxides.", "r²SCAN can choose the wrong magnetic order, or give one to a crystal that really has none."], "caution": "The crystal's structure or ground state is in some doubt; see the notes after the results.", "structure": {"cell": {"a": 9.546, "c": 5.602}, "sites": [["La", "6h", 0.4036, 0.0899, 0.25], ["Np", "2c", "1/3", "2/3", 0.25], ["O", "12i", 0.1547, 0.5196, 0.0089], ["Cl", "6h", 0.0542, 0.809, 0.25]], "relaxed_in": "r²SCAN", "starting_structure": "a guess, made by putting other elements into another crystal's structure, and relaxing or resizing it with learned potentials"}, "values": {"band_gap_eV": 3.14, "gap_type": "indirect", "valence_top_at": "H", "conduction_bottom_at": "A", "least_direct_gap_eV": 3.19, "least_direct_gap_at": "H", "band_gap_with_spin_orbit_eV": null}, "ground_state": {"method": "r²SCAN", "program": "dft", "energy_above_hull_meV_per_atom": 0, "band_gap_eV": 1.37, "band_gap_with_spin_orbit_eV": 1.29, "magnetic_order": "antiferromagnetic", "kind_of_order_is_decided_in_this_method": false}, "notes_on_the_results": {"notes": ["HSE06 with spin–orbit coupling isn't set up here for magnets. The change that the coupling makes in r²SCAN would leave a gap of 3.06 eV, but what it does to this partly filled shell there needn't hold in HSE06.", "The remaining notes are on the crystal's structure and ground state.", "The magnetic order is undecided, since the lowest states are too close to rank with confidence."]}, "run_times": {"this_property": ["HSE06 single point with band energies (26 atoms, 36 k-points, bands at 2 k-points, spin-polarised): 24 min on 16 vCPUs (Intel Xeon).", "HSE06 single point with band energies (26 atoms, 36 k-points, bands at 2 k-points, spin-polarised): 7.5 min on 32 vCPUs (Intel Xeon).", "PBEsol+U single point, 2 runs (26 atoms, 12 k-points, spin-polarised): 74 s to 2.3 min each on 4 vCPUs (Intel Xeon).", "PBEsol+U single point (26 atoms, 12 k-points, spin-polarised): 79 s on 16 vCPUs (Intel Xeon).", "PBEsol+U search for the lowest filling of the orbitals (26 atoms, 12 k-points, spin-polarised, light settings): 2.4 min on 4 vCPUs (Intel Xeon).", "Together these used 11 vCPU-hours."]}}